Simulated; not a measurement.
{"formula": "Ca3Zn4Al7", "space_group": "C2/m", "property": "relaxed structure and formation energy", "method": {"name": "r²SCAN", "program": "dft", "known_error": "On alloys and other crystals with few anions or none in our tests, it missed measured formation enthalpies by 0.05 eV per atom and volumes by 1.5% on average. Its competing phases and elements may have used any of our builds. Put on one zero, their energies agreed within 0.13 meV per atom in nine of ten, but about one magnetic run in fifty ended in another state."}, "notes": ["A learned potential took the relaxation's first steps, and DFT finished it. No distortion of lower symmetry was looked for, except any that an order of spins or orbitals brings, so the crystal may be unstable against one.", "The hull is built from a list of measured and predicted phases of these elements, in the same method. Most of those were relaxed by a learned potential and then loosely by DFT, which in a few left the potential's cell as it was.", "The states at the Fermi level are averaged over about 0.1 eV.", "A label such as Ca1 counts that element's sites, in the structure's order.", "The formation energy is relative to fcc Ca, hcp Zn and fcc Al.", "Our list of phases has no other structure of this formula, so none was compared."], "values": {"formation_energy_eV_per_atom": -0.285, "energy_above_hull_meV_per_atom": 47, "cohesive_energy_eV_per_atom": 2.95, "band_gap_eV": 0.0, "states_at_fermi_level_per_eV_per_atom": 0.33, "unenhanced_sommerfeld_coefficient_mJ_per_K2_per_mol_of_atoms": 0.79, "density_g_per_cm3": 3.55, "volume_Å3_per_atom": 19.08, "magnetic_order": "none", "dimensions_of_bonding": 3, "is_polar": false, "nearest_neighbours_Å": {"Zn–Al": 2.57, "Ca–Zn": 3.07}, "neighbours": {"Ca1": "6 Zn (4 at 3.16 and 2 at 3.21 Å) and 10 Al (4 at 3.33, 2 at 3.37 and 4 at 3.60 Å)", "Ca2": "4 Zn at 3.07 Å and 10 Al at 3.13 to 3.43 Å", "Zn1": "6 Al at 2.57 to 2.72 Å and 3 Ca (2 at 3.07 and 1 at 3.21 Å)", "Zn2": "5 Al (1 at 2.58, 3 at 2.61 and 1 at 2.64 Å) and 4 Ca (2 at 3.07 and 2 at 3.16 Å)", "Al1": "2 Zn at 2.71 Å, 6 Al (4 at 2.94 and 2 at 3.00 Å) and 4 Ca at 3.24 Å [cuboctahedron]", "Al2": "3 Zn (2 at 2.61 and 1 at 2.64 Å), 5 Al (2 at 2.86, 1 at 3.00 and 2 at 3.19 Å) and 4 Ca (2 at 3.20, 1 at 3.28 and 1 at 3.37 Å)", "Al3": "4 Zn (2 at 2.57, 1 at 2.61 and 1 at 2.68 Å), 1 Al at 2.67 Å and 5 Ca (2 at 3.13, 2 at 3.33 and 1 at 3.43 Å)", "Al4": "3 Zn (1 at 2.58 and 2 at 2.72 Å), 5 Al (1 at 2.67, 2 at 2.86 and 2 at 2.94 Å) and 4 Ca (1 at 3.19, 1 at 3.20 and 2 at 3.60 Å)"}, "shortest_distances_of_other_pairs_Å": {"Zn–Zn": 3.85, "Ca–Ca": 3.91}, "lowest_mixture_of_other_formulas": [{"formula": "CaZn2Al2", "space_group": "I4/mmm", "share_of_atoms": 0.536, "formation_energy_eV_per_atom": -0.338, "structure_is_from": "the Materials Project"}, {"formula": "CaZnAl3", "space_group": "I4mm", "share_of_atoms": 0.357, "formation_energy_eV_per_atom": -0.314, "structure_is_from": "OQMD"}, {"formula": "CaAl2", "space_group": "Fd-3m", "share_of_atoms": 0.107, "formation_energy_eV_per_atom": -0.363, "structure_is_from": "the Materials Project"}], "energy_above_that_mixture_meV_per_atom": 47}, "structure": {"cell": {"a": 15.932, "b": 4.244, "c": 9.896, "beta": 127.03}, "sites": [["Ca", "2a", 0, 0, 0], ["Ca", "4i", 0.3073, 0, 0.3021], ["Zn", "4i", 0.1272, 0, 0.8427], ["Zn", "4i", 0.3419, 0, 0.7267], ["Al", "2c", 0, 0, 0.5], ["Al", "4i", 0.1571, 0, 0.4261], ["Al", "4i", 0.3323, 0, 0.9809], ["Al", "4i", 0.4934, 0, 0.6997]], "relaxed_in": "r²SCAN", "before_relaxation": {"source": "a calculated one from the Alexandria database", "space_group": "C2/m", "cell": {"a": 15.959, "b": 4.326, "c": 9.908, "beta": 127.05}, "sites": [["Ca", "2a", 0, 0, 0], ["Ca", "4i", 0.3056, 0, 0.3002], ["Zn", "4i", 0.1282, 0, 0.8457], ["Zn", "4i", 0.3423, 0, 0.7252], ["Al", "2c", 0, 0, 0.5], ["Al", "4i", 0.154, 0, 0.4239], ["Al", "4i", 0.3337, 0, 0.981], ["Al", "4i", 0.4938, 0, 0.6947]]}}, "notes_on_the_results": {"notes": ["No moments survive from a start with parallel spins."]}, "run_times": {"relaxation_and_ground_state": ["The learned potential PET-MAD, first guess at the structure, which DFT may not use (14 atoms): 12 s on 4 vCPUs (Intel Xeon).", "r²SCAN single point, 2 runs (14 atoms): 13 s (135 k-points, light settings) and 17 s (40 k-points, spin-polarised) on 4 vCPUs (AMD EPYC).", "r²SCAN single point, 2 runs (14 atoms): 11 s (135 k-points, spin-polarised, light settings) and 12 s (375 k-points) on 16 vCPUs (AMD EPYC).", "r²SCAN relaxation, 2 runs (14 atoms): 13 s (135 k-points, 6 steps) and 20 s (375 k-points, 4 steps) on 16 vCPUs (AMD EPYC).", "r²SCAN single point with band energies (14 atoms, 160 k-points, bands at 241 k-points): 15 s on 16 vCPUs (AMD EPYC).", "Together these used 22 vCPU-minutes."]}}